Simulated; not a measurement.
{"material": "amorphous SiO₂/largely crystalline HfO₂ with an oxide layer of 75% Cs and 25% Ga", "family": "dipole layers between amorphous silica and largely crystalline hafnia", "design": {"dopant": "Ga", "codopant": "Cs", "share": 75}, "added_cations_1e14_per_cm2": {"Cs": 5.44, "Ga": 1.81}, "method": "Learned potentials made this structure. NEP89 quenched the two films, and PET-MAD relaxed them, and then, with every mass set to 25 u, melted the middle of the stack at 5000 K, held it at 3200 K for 4.5 ps, cooled it to 1400 K in 9 ps and then to 100 K, and relaxed it. r²SCAN at 500 eV (PAW, Γ point, dipole correction) then relaxed it for up to 12 steps, towards 0.12 eV/Å. Atoms tagged 0 stayed where the potentials put them, and those tagged 2 moved as one body. The undoped stacks' and crystalline oxides' values were calculated beforehand in the DFT code, with the same PAW files. A threshold shift is the vacuum step of a blank, which is the same stack with a layer of HfO₂, less this stack's.", "check_against_measurements": "This method missed its check: for six elements, differences between mean shifts were 0.32 V off, where 0.25 was allowed and predicting no change gives 0.44. That supports a large change's direction, and not its size. The other quantities are unchecked. No measured shift was compared for Cs. No measured shift was compared for Ga.", "limits": "There is no silicon channel, gate metal or fixed charge, and the layer was put at the interface by hand. The potentials have no explicit long-range electrostatics. PET-MAD's energies favour large dipoles more than r²SCAN's do, so it probably exaggerates differences between layers. The slab's free faces can set its gap. The melt's height is fixed by an assumed volume for each oxide, which the added thickness mostly repeats.", "note": "This is one small glass. Its step scatters from glass to glass by 0.6 to 1.2 V, depending on the layer, so only the mean of many is a prediction. A state's shares are as the DFT code divides it among the atoms, and another division would give other shares.", "zero_of_the_shifts": "The blank only adds HfO₂ to HfO₂, which should shift nothing, yet its vacuum step lies 0.26 ± 0.05 V from that of the stack with no layer, for an unknown cause. So the zero of these shifts is unsure by about that much, and those from the blank were mostly more negative than the measured ones.", "threshold_shift_of_all_cells_V": {"mean": -1.679, "standard_error": 0.126, "cells": 123, "mean_from_the_stack_with_no_layer": -1.419}, "r2SCAN": {"vacuum_step_hafnia_less_silica_eV": -0.806, "slab_gap_eV": 3.344, "highest_filled_state_shares": {"O": 0.96, "Si": 0.0, "Hf": 0.01, "Cs": 0.01, "Ga": 0.02}, "lowest_empty_state_shares": {"O": 0.54, "Si": 0.06, "Hf": 0.08, "Cs": 0.3, "Ga": 0.02}, "threshold_shift_V": -1.117, "largest_force_left_eV_per_angstrom": 0.09, "dopants": {"Cs": {"effective_coordination_number": 5.81, "oxygen_bond_angstrom": 3.134, "share_of_its_oxygens_on_Si": 0.76, "share_of_its_oxygens_on_Hf": 0.29}, "Ga": {"effective_coordination_number": 4.29, "oxygen_bond_angstrom": 1.89, "share_of_its_oxygens_on_Si": 0.22, "share_of_its_oxygens_on_Hf": 0.78}}, "Si_O_Si_bridges": 45, "oxygens_on_one_Si": 7, "O_O_bonds": 0}, "structure_from_the_learned_potentials": {"cell_angstrom": [10.5, 10.5, 30.0], "elements": "O O O O O Si O Si O O O O Si O Si O Si O Si O O O O Si O Si Si Si O Si O O O Si O Si Si O Si Si O O Si O O Si O Si O O O O O O O Si Si O O O O Si O O O O O O Si O O Si O O O O Hf O Hf Hf Hf Hf O O O O O O O Hf O O O O O O Hf O Hf Hf O O O O O O Hf O O O O Hf O Hf O O O Hf O Hf O O O O Hf O O O O O Hf Hf Hf O O Hf Hf O O Hf O Hf Hf Hf Cs O O Cs O Ga Ga Cs Cs O O Cs Cs O", "tags": "11101000101010011001111111101001000111111101001000110011101000000100001011211122222121222121112122121111212211212121222222112212221211111211211211111111111111", "positions_angstrom": [[5.586, 10.234, 10.401], [2.456, 7.762, 9.975], [5.671, 6.085, 11.536], [7.817, 4.798, 8.008], [10.239, 3.706, 12.076], [1.522, 1.25, 6.258], [5.402, 3.393, 7.751], [4.64, 0.647, 6.389], [4.174, 1.265, 13.011], [2.52, 8.545, 5.437], [4.198, 4.722, 9.771], [1.077, 5.396, 6.738], [4.502, 0.439, 9.538], [9.558, 6.74, 7.969], [8.636, 4.002, 6.852], [9.394, 1.066, 9.356], [1.895, 6.969, 11.265], [3.071, 0.876, 6.143], [10.462, 2.067, 8.611], [4.05, 1.875, 10.302], [1.509, 7.914, 12.575], [7.504, 6.732, 9.691], [2.214, 2.781, 12.022], [9.854, 5.278, 11.658], [0.254, 1.113, 11.617], [0.188, 7.507, 13.51], [3.79, 2.286, 11.884], [1.106, 8.886, 6.155], [8.237, 5.687, 12.058], [4.436, 5.568, 5.756], [0.708, 10.421, 5.695], [0.738, 2.87, 9.778], [4.964, 9.688, 5.755], [10.241, 6.297, 6.55], [1.336, 2.779, 5.652], [8.613, 9.03, 11.876], [4.372, 5.136, 11.317], [8.332, 0.175, 11.848], [4.342, 0.709, 17.548], [9.618, 0.321, 10.779], [3.11, 6.013, 11.804], [9.304, 4.891, 10.046], [2.011, 4.146, 6.284], [9.703, 9.192, 10.62], [1.316, 8.785, 7.781], [4.153, 4.334, 8.236], [5.358, 1.926, 17.868], [5.995, 3.208, 6.227], [0.04, 7.7, 5.772], [4.352, 5.691, 7.377], [0.597, 6.128, 10.897], [10.34, 5.961, 13.226], [7.597, 3.036, 6.121], [9.241, 5.176, 5.883], [3.031, 10.183, 9.37], [0.763, 2.672, 11.373], [7.175, 6.603, 11.269], [9.753, 3.099, 7.593], [7.286, 8.145, 11.801], [5.626, 4.54, 5.362], [3.855, 8.33, 7.676], [4.02, 8.399, 6.046], [4.667, 7.1, 5.31], [5.421, 1.825, 5.623], [1.115, 1.322, 7.802], [0.352, 7.829, 15.078], [2.792, 3.655, 7.637], [5.012, 0.698, 7.973], [2.661, 8.774, 8.699], [3.067, 4.83, 5.242], [4.598, 3.748, 12.11], [8.626, 5.834, 8.938], [3.896, 0.192, 19.066], [7.77, 2.862, 19.033], [2.275, 1.99, 24.756], [2.498, 2.999, 20.32], [4.022, 9.412, 20.656], [0.662, 7.97, 19.098], [7.524, 8.387, 24.329], [2.273, 5.801, 23.234], [0.524, 8.388, 24.332], [0.524, 3.137, 24.332], [7.524, 6.914, 22.941], [9.285, 0.272, 21.122], [0.523, 9.639, 22.747], [0.399, 0.194, 19.08], [0.525, 1.666, 22.942], [5.775, 7.242, 24.756], [0.525, 4.389, 22.749], [5.692, 6.831, 19.316], [9.272, 9.681, 24.703], [3.961, 5.466, 19.14], [2.258, 5.469, 21.149], [0.621, 5.482, 19.103], [9.273, 1.99, 24.755], [9.356, 2.984, 20.97], [4.025, 8.387, 24.333], [7.523, 1.664, 22.941], [6.715, 8.747, 16.948], [5.773, 5.801, 23.234], [7.498, 5.633, 19.175], [0.42, 2.71, 18.933], [5.772, 5.529, 21.109], [5.76, 8.28, 20.83], [2.274, 7.24, 24.758], [9.212, 8.265, 20.7], [5.773, 0.552, 23.231], [9.274, 7.24, 24.757], [5.767, 0.328, 21.018], [3.88, 8.003, 19.17], [4.022, 4.387, 22.75], [0.488, 9.341, 20.633], [7.523, 9.638, 22.746], [2.278, 6.836, 19.618], [4.022, 9.637, 22.748], [5.731, 3.06, 20.566], [2.271, 9.682, 24.706], [2.273, 0.552, 23.232], [0.524, 6.915, 22.942], [9.274, 0.552, 23.23], [5.774, 1.991, 24.756], [5.773, 4.433, 24.708], [5.673, 7.082, 17.357], [9.344, 5.501, 21.0], [7.524, 3.136, 24.332], [4.024, 1.665, 22.943], [2.252, 8.246, 21.071], [4.024, 6.914, 22.945], [7.522, 4.388, 22.748], [2.271, 4.432, 24.709], [7.589, 4.223, 20.59], [9.274, 5.801, 23.233], [7.479, 9.416, 20.593], [8.573, 9.639, 16.68], [9.327, 6.7, 17.226], [2.034, 1.367, 19.172], [4.098, 4.219, 20.68], [9.273, 4.43, 24.705], [2.213, 0.304, 21.001], [9.279, 1.564, 19.529], [5.774, 9.682, 24.705], [0.555, 4.121, 20.563], [9.332, 6.798, 19.2], [4.024, 3.136, 24.333], [4.549, 8.925, 12.587], [7.408, 7.792, 15.351], [7.58, 0.343, 19.149], [6.994, 4.915, 16.258], [2.838, 1.288, 17.203], [6.237, 1.642, 19.474], [9.2, 8.06, 15.98], [7.013, 2.719, 10.29], [0.852, 4.804, 16.214], [7.393, 8.193, 18.884], [9.483, 8.563, 13.131], [6.727, 1.055, 14.426], [1.671, 0.281, 14.65], [5.122, 10.1, 16.646]]}, "structure_after_r2SCAN": {"cell_angstrom": [10.5, 10.5, 30.0], "elements": "O O O O O Si O Si O O O O Si O Si O Si O Si O O O O Si O Si Si Si O Si O O O Si O Si Si O Si Si O O Si O O Si O Si O O O O O O O Si Si O O O O Si O O O O O O Si O O Si O O O O Hf O Hf Hf Hf Hf O O O O O O O Hf O O O O O O Hf O Hf Hf O O O O O O Hf O O O O Hf O Hf O O O Hf O Hf O O O O Hf O O O O O Hf Hf Hf O O Hf Hf O O Hf O Hf Hf Hf Cs O O Cs O Ga Ga Cs Cs O O Cs Cs O", "tags": "11101000101010011001111111101001000111111101001000110011101000000100001011211122222121222121112122121111212211212121222222112212221211111211211211111111111111", "positions_angstrom": [[5.557, 10.205, 10.403], [2.512, 7.713, 9.919], [5.731, 6.047, 11.548], [7.817, 4.798, 8.008], [10.25, 3.718, 12.085], [1.522, 1.25, 6.258], [5.402, 3.393, 7.751], [4.64, 0.647, 6.389], [4.169, 1.28, 13.007], [2.52, 8.545, 5.437], [4.216, 4.723, 9.769], [1.077, 5.396, 6.738], [4.486, 0.426, 9.537], [9.558, 6.74, 7.969], [8.636, 4.002, 6.852], [9.386, 1.08, 9.35], [1.957, 6.948, 11.218], [3.071, 0.876, 6.143], [10.462, 2.067, 8.611], [4.06, 1.873, 10.292], [1.571, 7.962, 12.455], [7.517, 6.741, 9.695], [2.223, 2.801, 11.992], [9.909, 5.299, 11.65], [0.256, 1.125, 11.6], [0.287, 7.58, 13.432], [3.79, 2.288, 11.87], [1.106, 8.886, 6.155], [8.299, 5.726, 12.058], [4.436, 5.568, 5.756], [0.708, 10.421, 5.695], [0.73, 2.887, 9.769], [4.964, 9.688, 5.755], [10.241, 6.297, 6.55], [1.336, 2.779, 5.652], [8.616, 9.054, 11.868], [4.416, 5.13, 11.315], [8.338, 0.197, 11.85], [4.621, 1.039, 17.412], [9.616, 0.331, 10.769], [3.169, 6.018, 11.811], [9.318, 4.909, 10.047], [2.011, 4.146, 6.284], [9.67, 9.208, 10.579], [1.316, 8.785, 7.781], [4.153, 4.334, 8.236], [5.689, 2.223, 17.686], [5.995, 3.208, 6.227], [0.04, 7.7, 5.772], [4.352, 5.691, 7.377], [0.682, 6.067, 10.853], [10.42, 6.028, 13.182], [7.597, 3.036, 6.121], [9.241, 5.176, 5.883], [3.011, 10.191, 9.359], [0.764, 2.682, 11.364], [7.214, 6.618, 11.277], [9.753, 3.099, 7.593], [7.297, 8.158, 11.808], [5.626, 4.54, 5.362], [3.855, 8.33, 7.676], [4.02, 8.399, 6.046], [4.667, 7.1, 5.31], [5.421, 1.825, 5.623], [1.115, 1.322, 7.802], [0.566, 7.977, 14.959], [2.792, 3.655, 7.637], [5.012, 0.698, 7.973], [2.661, 8.774, 8.699], [3.067, 4.83, 5.242], [4.62, 3.737, 12.104], [8.626, 5.834, 8.938], [4.193, 0.539, 18.935], [8.069, 3.211, 18.91], [2.573, 2.32, 24.635], [2.8, 3.343, 20.193], [4.326, 9.758, 20.538], [0.953, 8.318, 18.976], [7.823, 8.717, 24.208], [2.571, 6.131, 23.112], [0.822, 8.718, 24.21], [0.823, 3.467, 24.21], [7.823, 7.244, 22.82], [9.581, 0.604, 20.997], [0.822, 9.969, 22.626], [0.701, 0.539, 18.962], [0.823, 1.996, 22.82], [6.073, 7.572, 24.634], [0.823, 4.719, 22.627], [5.983, 7.17, 19.207], [9.57, 10.011, 24.581], [4.258, 5.811, 19.021], [2.555, 5.807, 21.027], [0.922, 5.824, 18.996], [9.571, 2.32, 24.634], [9.645, 3.323, 20.862], [4.323, 8.717, 24.211], [7.821, 1.994, 22.82], [6.984, 9.061, 16.824], [6.072, 6.131, 23.112], [7.783, 5.973, 19.065], [0.713, 3.056, 18.822], [6.064, 5.86, 20.986], [6.065, 8.621, 20.71], [2.572, 7.57, 24.636], [9.503, 8.6, 20.579], [6.071, 0.882, 23.109], [9.572, 7.57, 24.635], [6.066, 0.672, 20.885], [4.177, 8.356, 19.06], [4.32, 4.717, 22.629], [0.781, 9.682, 20.51], [7.822, 9.968, 22.624], [2.573, 7.193, 19.511], [4.32, 9.967, 22.627], [6.002, 3.395, 20.394], [2.57, 10.012, 24.584], [2.571, 0.882, 23.11], [0.822, 7.245, 22.821], [9.572, 0.882, 23.109], [6.072, 2.321, 24.635], [6.071, 4.763, 24.586], [5.939, 7.412, 17.241], [9.636, 5.834, 20.869], [7.822, 3.466, 24.21], [4.322, 1.995, 22.821], [2.546, 8.588, 20.955], [4.322, 7.244, 22.824], [7.82, 4.718, 22.627], [2.569, 4.762, 24.587], [7.872, 4.562, 20.47], [9.572, 6.131, 23.111], [7.78, 9.759, 20.467], [8.858, 9.944, 16.485], [9.609, 6.976, 17.13], [2.334, 1.711, 19.064], [4.386, 4.565, 20.565], [9.572, 4.76, 24.583], [2.518, 0.644, 20.871], [9.581, 1.917, 19.427], [6.073, 10.012, 24.583], [0.854, 4.46, 20.445], [9.628, 7.127, 19.104], [4.322, 3.466, 24.211], [4.634, 8.959, 12.797], [7.652, 8.05, 15.255], [7.888, 0.681, 19.012], [7.304, 5.209, 16.173], [3.127, 1.652, 17.082], [6.542, 1.981, 19.319], [9.436, 8.312, 15.881], [6.999, 2.682, 10.279], [1.233, 5.1, 16.196], [7.689, 8.54, 18.746], [9.55, 8.591, 13.071], [6.817, 1.511, 14.384], [1.661, 0.43, 14.767], [5.361, 10.396, 16.516]]}, "run_times": ["melt and quench of 2 cells with the learned potential PET-MAD, 64 runs (158 atoms): 3,193 to 6,081 s each on 4 vCPUs (AMD EPYC).", "r²SCAN relaxation, 125 runs (158 atoms): 126 to 1,366 s each on 16 vCPUs (AMD EPYC, Intel Xeon).", "HSE06 single point, 4 runs (158 atoms): 643 to 978 s each on 16 vCPUs (AMD EPYC, Intel Xeon)."]}